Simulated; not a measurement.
{"formula": "NH4In(HPO3)2", "space_group": "P6_3mc", "property": "Bader charges", "method": {"name": "r²SCAN+rVV10, with Bader's analysis of the density", "program": "our DFT code", "known_error": "In our tests on over 100 crystals, our DFT code's and VASP's mean charges of an element differed by 0.01 e in the median, and by about 0.3 e at most, in perchlorates, where our DFT code's match a calculation with all the electrons."}, "notes": ["Sites are numbered by element in the order of the structure's list, and are given only where an element's atoms differ by 0.05 e or more.", "A Bader charge is not an oxidation state: in a salt it's usually smaller, and in an alloy it also counts how the atoms share the space.", "Our own script averages the atoms' charges, and gives any maximum of the density on a bond between two like atoms of a non-metal or metalloid to those atoms.", "The remaining notes are on the crystal's structure and ground state.", "The gap in r²SCAN+rVV10 is typically 20 to 30% too narrow, by our tests."], "values": {"mean_charges_e": {"N": -1.15, "H": 0.14, "In": 2.14, "P": 3.68, "O": -1.53}, "charges_of_unlike_sites_e": {"H1": -0.57, "H2": -0.59, "H3": 0.51, "H4": 0.5}, "mean_basin_volumes_Å3": {"N": 15.4, "H": 4.7, "In": 11.0, "P": 3.7, "O": 16.4}}, "structure": {"cell": {"a": 5.456, "c": 13.004}, "sites": [["N", "2b", "1/3", "2/3", 0], ["H", "2a", 0, 0, 0.2439], ["H", "2b", "1/3", "2/3", 0.4384], ["H", "2b", "1/3", "2/3", 0.9214], ["H", "6c", 0.4354, 0.5646, 0.0266], ["In", "2b", "1/3", "2/3", 0.7013], ["P", "2a", 0, 0, 0.1364], ["P", "2b", "1/3", "2/3", 0.3307], ["O", "6c", 0.1542, 0.8458, 0.5996], ["O", "6c", 0.4886, 0.5114, 0.2998]], "relaxed_in": "r²SCAN+rVV10", "starting_structure": "a measured one from the Crystallography Open Database"}, "ground_state": {"method": "r²SCAN+rVV10", "program": "our DFT code", "energy_above_hull_meV_per_atom": 12, "magnetic_order": "none"}, "notes_on_the_results": {"notes": ["The basins leave out 4% of the cell, where the density is under 0.001 electrons per bohr³."]}, "run_times": {"this_property": ["Our DFT code, r²SCAN+rVV10 single point with Bader charges (32 atoms, 147 k-points): 17 s on 16 vCPUs (AMD EPYC)."]}}